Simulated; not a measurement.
{"material": "Pca2₁ ZrO₂(210) on I4₁/amd Mo₂N(101), which rearranged", "what": "A dielectric film's permittivity, and the inverse capacitance of its ideal interface, calculated in r²SCAN+rVV10", "check_against_measurements": "The interface capacitance from this method failed its check against measurements, so it is only an ideal, abrupt interface's and shouldn't be taken for a real device's. On six measured capacitors it did worse than guessing, being about 60 m²/F too low for two of amorphous Al₂O₃, for which sapphire stood in, and from 7 too low to 9 too high for the others. The permittivities were far better than guessing, but also missed the bars that were set beforehand: the static one through a few crystals with soft modes, and the electronic one narrowly.", "cell": {"method": "Both lattices are from r²SCAN+rVV10 in VASP, and the electrode is strained to fit the film. This is the pair's smallest fit, whose faces needn't be those that would grow. The learned potential PET-MAD, with D3's dispersion, relaxed 96 placings and chose the endings and how the two lie. r²SCAN+rVV10 in our DFT code then relaxed the stack to 0.01 eV/Å, within any symmetry that it nearly had, and with the electrode's last 3 Å held where that potential left it. The DFT runs have no spin. It wasn't searched for unstable modes, and nothing tests whether the two would react.", "film": {"bulk_lattice_lengths_A": [5.272, 5.064, 5.085], "atoms": 108, "thickness_between_outer_atoms_A": 20.7, "plane_at_the_interface_before_relaxing": "2 O and 2 Zr"}, "electrode": {"bulk_lattice_lengths_A": [4.255, 4.255, 7.913], "atoms": 54, "thickness_between_outer_atoms_A": 10.2, "plane_at_the_interface_before_relaxing": "3 Mo", "strain_in_the_plane": "+3.4% and −2.1%"}, "shortest_distance_across": "2.05 Å, from the electrode's Mo to the film's O"}, "warnings": ["Some of these results are doubtful; see the notes after them."], "definitions": "The permittivity is along the film's normal. For a film of thickness t, 1/C per area is t/(ε ε₀) plus this one interface's inverse capacitance, and a capacitor's other interface adds its own. t counts from where the film would begin if all its atoms had the density of its middle, and each Å by which that plane is moved into the film adds 11.29/ε m²/F. A negative value only means that the film acts thinner than t. The added oxide thickness is the same quantity in Å of SiO₂. The electrode's imperfect screening is included. A small part of that, the Fermi level's rise within its bands, was worked out from its levels outside the program. Here t counts from 0.75 Å above the electrode's highest atom. Our DFT code's own output counts t from the input's dielectric_boundary, midway between the two sides, and lacks that small part, so it prints another value.", "with_relaxed_ions": {"method": "r²SCAN+rVV10, on 5×3 k-points with 0.15 eV of Gaussian smearing. A charged sheet over the film draws in 3×10¹² electrons per cm², and the values come from a straight line through the potential's change in the film. The ions relax in its field, at 0 K, with the film free along its normal and in shear but clamped in its plane. Constant forces cancel those that the first relaxation left.", "program": "Our DFT code (PAW, 500 eV)", "known_error": "The permittivity was a median of 4% from measurements at room temperature, on 39 crystals, but four of the five measured above 30 came out 18 to 110% too high. The inverse capacitance failed its check, and in trials on about 40 stacks a thicker film, a tighter relaxation or an electrode's finer k-mesh moved it by up to 0.8 m²/F, but for one that then fell into another structure.", "warnings": ["Some of these results are doubtful; see the notes after them."], "errors_from_the_lines_bend_and_any_leak_alone": {"permittivity": 0.5, "inverse_capacitance_m2_per_F": 0.1}, "static_permittivity": 22.6, "inverse_interface_capacitance_m2_per_F": -0.2, "added_oxide_thickness_A": -0.1, "notes_on_the_results": {"warnings": ["The gate stack's results may be inaccurate because the permittivity varies by 2.2% near the middle of the film. Use a thicker film of one material."]}}, "with_frozen_ions": {"method": "r²SCAN+rVV10, on 5×3 k-points with 0.15 eV of Gaussian smearing. A charged sheet over the film draws in 3×10¹² electrons per cm², and the values come from a straight line through the potential's change in the film. The ions are frozen.", "program": "Our DFT code (PAW, 500 eV)", "known_error": "The permittivity was 5% too high on average, against 36 measured crystals. This inverse capacitance wasn't compared with measurements. A k-mesh twice as fine moved it by up to 0.3 m²/F on ten electrodes. VASP repeated it within 0.5 on five of the six stacks that had a value in both codes.", "errors_from_the_lines_bend_and_any_leak_alone": {"permittivity": 0.02, "inverse_capacitance_m2_per_F": 0.09}, "electronic_permittivity": 5.01, "inverse_interface_capacitance_m2_per_F": -1.6, "added_oxide_thickness_A": -0.6}, "bulk_crystal": {"method": "The dielectric response of the film's bulk crystal in r²SCAN+rVV10, along the film's normal, at 0 K and in a fixed cell", "program": "our DFT code", "known_error": "Against measurements, the electronic value was 5% too high on average (41 crystals). The static one was a median of 5% off (43), but up to 60% too high where a mode is soft, and over three times too high in rutile.", "pressure_at_this_lattice_GPa": -0.3, "static_permittivity": 22.7, "electronic_permittivity": 5.02}, "structure": {"about": "As relaxed above. The first 108 atoms are the film's.", "cell_in_the_plane_A": [[5.085, 0.0], [0.0, 11.418]], "symbols": "O Zr Zr O O O O O O Zr Zr O O Zr Zr O O O O O O Zr Zr O O Zr Zr O O O O O O Zr Zr O O Zr Zr O O O O O O Zr Zr O O Zr Zr O O O O O O Zr Zr O O Zr Zr O O O O O O Zr Zr O O Zr Zr O O O O O O Zr Zr O O Zr Zr O O O O O O Zr Zr O O Zr Zr O O O O O O Zr Zr O Mo N N Mo Mo Mo Mo N N Mo Mo Mo Mo N N Mo Mo Mo Mo N N Mo Mo Mo Mo N N Mo Mo Mo Mo N N Mo Mo Mo Mo N N Mo Mo Mo Mo N N Mo Mo Mo Mo N N Mo Mo Mo", "positions_A": "0.87 1.85 37.74; 2.02 0.48 36.94; 0.09 6.16 37.12; 1.13 7.69 37.77; 1.31 4.56 36.97; 3.90 4.42 36.79; 0.85 10.30 36.78; 3.38 10.22 36.67; 3.44 6.91 36.36; 2.20 8.59 36.32; 0.07 2.92 36.24; 3.45 1.61 36.04; 0.91 6.47 35.30; 2.59 5.05 35.37; 4.80 10.56 35.09; 0.94 1.01 35.23; 1.07 8.97 34.63; 3.63 8.87 34.40; 1.28 3.55 34.55; 3.83 3.48 34.34; 3.15 11.33 34.01; 2.56 1.85 34.00; 4.96 7.37 33.69; 3.26 6.16 33.72; 0.58 10.78 33.00; 2.38 9.65 32.90; -0.03 3.75 32.66; 0.68 5.64 32.68; 1.22 2.04 32.38; 3.77 1.95 32.16; 1.17 8.08 32.15; 3.71 7.97 31.96; 3.22 4.37 31.70; 2.48 6.27 31.70; -0.06 0.42 31.41; 3.18 10.72 31.37; 0.67 3.82 30.63; 2.49 2.67 30.59; -0.07 8.22 30.30; 0.66 10.13 30.32; 1.20 6.52 30.01; 3.74 6.43 29.81; 1.20 1.15 29.84; 3.74 1.06 29.64; 3.19 8.87 29.35; 2.48 10.78 29.34; -0.06 4.92 29.07; 3.20 3.77 29.04; 0.65 8.30 28.27; 2.48 7.16 28.25; -0.06 1.30 27.98; 0.66 3.20 27.97; 1.20 11.02 27.67; 3.74 10.92 27.47; 1.20 5.64 27.50; 3.74 5.55 27.31; 3.21 1.94 27.01; 2.48 3.84 27.01; -0.06 9.40 26.71; 3.20 8.27 26.69; 0.67 1.38 25.95; 2.48 0.22 25.92; -0.06 5.79 25.64; 0.66 7.69 25.62; 1.19 4.10 25.36; 3.74 3.99 25.15; 1.21 10.13 25.16; 3.75 10.03 24.93; 3.21 6.44 24.67; 2.47 8.34 24.66; -0.08 2.47 24.41; 3.21 1.30 24.36; 0.65 5.87 23.61; 2.47 4.73 23.58; -0.05 10.27 23.25; 0.68 0.74 23.30; 1.20 8.59 22.99; 3.73 8.50 22.77; 1.18 3.21 22.88; 3.71 3.10 22.63; 3.30 10.94 22.18; 2.46 1.40 22.34; 4.98 6.95 22.06; 3.18 5.75 22.00; 0.77 10.37 21.19; 2.49 9.20 21.18; -0.06 3.36 21.00; 0.66 5.25 20.99; 1.18 1.74 20.76; 3.72 1.62 20.47; 1.12 7.73 20.51; 3.66 7.49 20.33; 3.44 4.14 19.74; 2.32 5.93 19.93; 4.94 0.09 19.73; 3.53 9.92 19.50; 0.85 3.47 18.99; 2.47 2.22 18.85; 4.72 7.94 18.62; 0.89 9.41 18.03; 0.90 6.31 18.34; 3.36 6.26 18.04; 1.43 0.47 18.62; 3.87 0.74 17.98; 3.65 8.73 17.04; 2.57 10.52 17.42; 4.73 4.70 17.89; 3.46 3.18 17.23; 1.92 7.85 6.26; 2.77 5.94 6.00; 0.18 7.08 6.87; 1.13 5.22 7.03; 3.64 6.33 7.85; 1.22 7.54 8.77; 0.55 4.96 9.70; 4.59 6.78 9.73; 2.24 7.98 10.66; 2.83 5.98 10.62; 0.48 7.20 11.59; 4.91 4.67 12.52; 2.27 5.72 13.42; 1.43 7.64 13.42; 0.76 4.40 16.09; 4.84 6.74 14.30; 2.40 8.11 15.16; 2.20 5.76 16.21; 0.22 0.23 6.26; 1.08 9.75 6.00; 3.57 10.88 6.87; 4.52 9.02 7.03; 1.94 10.14 7.85; 4.61 11.35 8.77; 3.97 8.77 9.69; 2.90 10.58 9.73; 0.52 0.38 10.63; 1.16 9.79 10.62; 3.85 11.00 11.57; 3.22 8.38 12.53; 0.76 9.62 13.27; 4.86 0.04 13.40; 4.24 8.83 14.39; 3.12 10.65 14.34; 0.67 0.45 15.17; 0.28 9.47 16.01; 3.61 4.04 6.26; 4.47 2.14 6.00; 1.88 3.27 6.87; 2.83 1.41 7.03; 0.25 2.53 7.85; 2.92 3.74 8.77; 2.27 1.17 9.69; 1.20 2.97 9.71; 3.87 4.18 10.67; 4.55 2.20 10.62; 2.09 3.39 11.60; 1.51 0.81 12.48; 4.16 2.01 13.27; 3.12 3.82 13.36; 2.48 1.31 14.32; 1.42 3.22 14.49; 4.01 4.19 15.17; 3.55 1.54 16.01"}, "notes_on_the_results": {"warnings": ["The electrode's bonds have changed by 0.23 Å rms since it was joined, so it may no longer have the named structure.", "At the interface, 1 N of the electrode's atoms lost at least half of their bonds within it."]}, "run_times": ["structure search with the learned potential PET-MAD and D3 (162 atoms): 694 s on 16 vCPUs (AMD EPYC).", "r²SCAN+rVV10 relaxation of the stack in our DFT code (162 atoms): 681 s on 32 vCPUs (AMD EPYC).", "r²SCAN+rVV10 gating of the stack with frozen ions in our DFT code (162 atoms): 596 s on 32 vCPUs (AMD EPYC).", "r²SCAN+rVV10 gating of the stack with relaxed ions in our DFT code (162 atoms): 4,713 s on 60 vCPUs (Intel Xeon).", "r²SCAN+rVV10 dielectric response of the bulk crystal in our DFT code (12 atoms): 41 s on 16 vCPUs (AMD EPYC)."]}